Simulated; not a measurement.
{"formula": "Sr3WN4", "space_group": "Pmn2_1", "property": "electric field gradients and quadrupole couplings", "method": {"name": "r²SCAN", "program": "dft", "known_error": "In our tests on 74 crystals, 83 quadrupole couplings of various elements lay typically 10% from the measured ones, and within 25% four times in five, though small ones can be far off."}, "notes": ["The gradients are for atoms at rest. Vzz is the tensor's principal value of largest size. A coupling is the size of eQVzz/h, for the isotope's tabulated quadrupole moment Q (Stone, IAEA, INDC(NDS)-0833, 2021). A site's number counts its element's sites in the structure's order.", "Spin–orbit coupling is left out, which can move the gradients at and beside W. In our tests it moved some heavy elements' by next to nothing, and Bi's in Bi₂Se₃ by over half.", "We haven't compared a gradient at W with measurement, so the known error doesn't cover it.", "The remaining notes are on the crystal's structure and ground state.", "The gap in r²SCAN is typically 20 to 30% too narrow, by our tests."], "caution": "Some of these results are doubtful; see the notes after them.", "structure": {"cell": {"a": 7.922, "b": 6.885, "c": 5.69}, "sites": [["Sr", "2a", 0, 0.1437, 0], ["Sr", "4b", 0.2433, 0.3255, 0.4989], ["W", "2a", 0, 0.821, 0.4662], ["N", "2a", 0, 0.0878, 0.5459], ["N", "2a", 0, 0.8161, 0.142], ["N", "4b", 0.2023, 0.692, 0.5525]], "relaxed_in": "r²SCAN", "starting_structure": "a calculated one from the Open Quantum Materials Database"}, "values": {"sites": {"Sr1": {"Vzz_1e21_V_per_m2": 2.9, "asymmetry": 0.73, "isotope": "87Sr", "quadrupole_coupling_size_MHz": 21.4, "highest_NQR_line_MHz": 3.41}, "Sr2": {"Vzz_1e21_V_per_m2": -3.8, "asymmetry": 0.85, "isotope": "87Sr", "quadrupole_coupling_size_MHz": 28.0, "highest_NQR_line_MHz": 4.39}, "W": {"Vzz_1e21_V_per_m2": 18.7, "asymmetry": 0.36}, "N1": {"Vzz_1e21_V_per_m2": 1.49, "asymmetry": 0.49, "Vzz_axis": "at 83° to its shortest bond (to W)", "isotope": "14N", "quadrupole_coupling_size_MHz": 0.734, "highest_NQR_line_MHz": 0.641}, "N2": {"Vzz_1e21_V_per_m2": 0.66, "asymmetry": 0.32, "Vzz_axis": "along b", "isotope": "14N", "quadrupole_coupling_size_MHz": 0.328, "highest_NQR_line_MHz": 0.272}, "N3": {"Vzz_1e21_V_per_m2": -1.35, "asymmetry": 1.0, "isotope": "14N", "quadrupole_coupling_size_MHz": 0.668, "highest_NQR_line_MHz": 0.667}}}, "ground_state": {"method": "r²SCAN", "program": "dft", "energy_above_hull_meV_per_atom": 49, "magnetic_order": "none"}, "notes_on_the_results": {"notes": ["By Löwdin's projections, N1's p orbital along the axis of Vzz holds 1.39 electrons, and the two across it 1.42 each on average; N2's p orbital along the axis of Vzz holds 1.39 electrons, and the two across it 1.38 each on average; N3's p orbital along the axis of Vzz holds 1.40 electrons, and the two across it 1.41 each on average. These counts move charge from anions to cations, so they compare only between sites with like neighbours, and to about 0.03 electron. In our tests an imbalance of under 0.2 electron followed the gradient poorly.", "Where the asymmetry is near 1, Vzz's sign and axis say little.", "The remaining notes are on the crystal's structure and ground state.", "The crystal lies 49 meV per atom above another structure of this formula, one built by analogy with a form of Sr₃MoN₄, in space group C2/c."]}, "run_times": {"this_property": ["r²SCAN single point with electric field gradients (16 atoms, 120 k-points): 22 s on 4 vCPUs (AMD EPYC).", "r²SCAN single point (16 atoms, 120 k-points): 30 s on 4 vCPUs (AMD EPYC).", "Together these used 3.5 vCPU-minutes."]}}